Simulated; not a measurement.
{"formula": "Nb2Mn3Ni", "space_group": "P6_3/mmc", "property": "electric field gradients and quadrupole couplings", "method": {"name": "r²SCAN", "program": "our DFT code", "known_error": "In our tests on 74 crystals, none a known magnet or with a U, 83 quadrupole couplings lay typically 10% from the measured ones, but small ones can be far off, and in four salts with nearly degenerate d orbitals Fe's Mössbauer splittings were mostly 1.6 to 3 times too large."}, "notes": ["The gradients are for atoms at rest. Vzz is the tensor's principal value of largest size. A coupling is the size of eQVzz/h, for the isotope's tabulated quadrupole moment Q (Stone, IAEA, INDC(NDS)-0833, 2021).", "The gradient at Ni is less sure than the known error says. In our repeats of gradients over 0.3 × 10²¹ V/m² that passed our other checks, our DFT code's and VASP's sizes differed by over a quarter at 17 of 48 sites of Ni and 12 of 44 of Ir, against 4% of all others.", "The remaining notes are on the crystal's structure and ground state.", "r²SCAN can give a metal moments that are too large, or that the real one lacks, and can choose the wrong order."], "caution": "Some of these results are doubtful; see the notes after them.", "values": {"sites": {"Nb": {"Vzz_1e21_V_per_m2": -1.27, "asymmetry": 0.04, "Vzz_axis": "towards a neighbouring Nb", "isotope": "93Nb", "quadrupole_coupling_size_MHz": 9.83, "highest_NQR_line_MHz": 1.64}, "Mn": {"Vzz_1e21_V_per_m2": -1.07, "asymmetry": 0.86, "isotope": "55Mn", "quadrupole_coupling_size_MHz": 8.54, "highest_NQR_line_MHz": 2.31}, "Ni": {"Vzz_1e21_V_per_m2": -1.1, "asymmetry": 0.73, "isotope": "61Ni", "quadrupole_coupling_size_MHz": 4.31, "highest_NQR_line_MHz": 2.34}}}, "structure": {"cell": {"a": 4.987, "c": 7.927}, "sites": [["Nb", "4f", "1/3", "2/3", 0.0658], ["Mn", "6h", 0.8293, 0.6586, 0.25], ["Ni", "2a", 0, 0, 0]], "relaxed_in": "r²SCAN", "starting_structure": "a calculated one from the Alexandria database"}, "ground_state": {"method": "r²SCAN", "program": "our DFT code", "energy_above_hull_meV_per_atom": 31, "magnetic_order": "antiferromagnetic"}, "notes_on_the_results": {"notes": ["Among the atoms of Nb, Vzz lies along 2 different directions.", "By Löwdin's projections, Nb's d orbitals hold 4.48 electrons, and dxy + dx²−y² − (dxz + dyz)/2 − dz² is −0.03, with z along the axis of Vzz. These counts move charge from anions to cations, so they compare only between sites with like neighbours, and to about 0.03 electron. A positive imbalance makes Vzz more positive, but uneven p orbitals, which aren't counted, often outweigh it.", "At Mn and Ni, a coarser mesh of k-points may change the gradient by up to a quarter, or by 0.04 × 10²¹ V/m² where it is small.", "The gradients are those of the magnetic state, whose order, uneven filling of the orbitals or slight distortion can give a site a gradient or an asymmetry that the structure's symmetry forbids. Where it makes a site's atoms differ, the largest is given. Vzz runs from −1.07 to −0.82 at Mn. An NQR line leaves out the hyperfine field of that order, which would split it.", "Where the asymmetry is near 1, Vzz's sign and axis say little.", "The remaining notes are on the crystal's structure and ground state.", "In its magnetic order, a distortion strains the crystal by up to 1.3% and shifts atoms by up to 0.08 Å, which is averaged out in the structure that is given."]}, "run_times": {"this_property": ["Our DFT code, r²SCAN single point with electric field gradients, 2 runs (24 atoms, spin-polarised): 77 s (280 k-points) and 1.7 min (540 k-points) on 16 vCPUs (AMD EPYC).", "Our DFT code, r²SCAN single point (24 atoms, 350 k-points, spin-polarised): 1.7 min on 16 vCPUs (AMD EPYC).", "Together these used 76 vCPU-minutes."]}}